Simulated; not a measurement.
{"formula": "CaAg6F12", "space_group": "P-1", "property": "effective masses", "method": {"name": "r²SCAN without spin–orbit coupling or phonons, as the bare bands' conductivity masses, averaged over each edge's carriers at 300 K", "program": "The DFT code and BoltzTraP2 26.3.1", "known_error": "We have no test on magnets or on bands as narrow as its electrons' and holes', whose masses depend strongly on the functional, and whose real carriers often hop as small polarons."}, "notes": ["A carrier's mass is the harmonic mean over directions.", "The distance to the next band is the least at one k-point, among the states within 0.1 eV of the edge.", "The moments are held in their order, which a real crystal may have lost at 300 K. Another order, even of nearly the same energy, can halve or double a heavy mass.", "Coordinates of k are in the reciprocal axes of the conventional cell.", "The remaining notes are on the crystal's structure and ground state.", "r²SCAN can choose the wrong magnetic order, or give one to a crystal that really has none."], "caution": "Some of these results are doubtful; see the notes after them.", "structure": {"cell": {"a": 6.441, "b": 6.745, "c": 7.038, "alpha": 99.91, "beta": 98.64, "gamma": 103.53}, "sites": [["Ag", "2i", 0.1026, 0.272, 0.5969], ["Ag", "2i", 0.3241, 0.6064, 0.1226], ["Ag", "2i", 0.4113, 0.8493, 0.6862], ["Ca", "1a", 0, 0, 0], ["F", "2i", 0.0102, 0.1819, 0.2935], ["F", "2i", 0.1117, 0.3028, 0.9003], ["F", "2i", 0.1949, 0.6419, 0.4259], ["F", "2i", 0.3273, 0.9471, 0.0954], ["F", "2i", 0.3619, 0.1269, 0.6007], ["F", "2i", 0.4441, 0.5893, 0.7947]], "relaxed_in": "r²SCAN", "starting_structure": "a calculated one from the Alexandria database"}, "values": {"electron_mass_mₑ": 12, "electron_masses_by_direction_mₑ": {"at 9° from [1−11]": 7.4, "at 23° from [011]": 11, "at 17° from [110]": 30}, "electron_density_of_states_mass_mₑ": 12, "effective_density_of_conduction_states_at_300_K_per_cm3": 1e+21, "conduction_bottom_at": "zone-boundary point k = (0.5, 0, 0)", "distance_to_the_next_conduction_band_of_its_spin_eV": 0.05, "hole_mass_mₑ": 11, "hole_masses_by_direction_mₑ": {"at 14° from b": 4.9, "at 18° from the normal to the bc plane": 18, "at 3° from the normal to the ab plane": 46}, "hole_density_of_states_mass_mₑ": 12, "effective_density_of_valence_states_at_300_K_per_cm3": 9.9e+20, "valence_top_at": "near k = (0.06, −0.51, 0.28)", "distance_to_the_next_valence_band_of_its_spin_eV": 0.01}, "ground_state": {"method": "r²SCAN", "program": "dft", "energy_above_hull_meV_per_atom": 42, "magnetic_order": "antiferromagnetic"}, "notes_on_the_results": {"notes": ["HSE06 puts the conduction bottom at Γ, so the electrons' masses may differ from these.", "HSE06 puts the valence top at zone-boundary point k = (0, 0, 0.5), so the holes' masses may differ from these.", "The gap of these bands, 0.51 eV, is well under HSE06's, 1.60, so their edges may be other states than the real ones, or have other shapes.", "The remaining notes are on the crystal's structure and ground state.", "The crystal's relaxation moved far from the starting structure.", "The crystal's relaxation began in space group R-3 with 19 atoms in the primitive cell, and didn't keep that symmetry.", "Without a U, the gap in r²SCAN of a compound with moments on an open d shell can be several times too narrow."]}, "run_times": {"this_property": ["r²SCAN single point with band energies, 2 runs (19 atoms, 144 k-points, spin-polarised): 2.5 min (bands at 1 k-point) and 5.7 min (bands at 101 k-points) on 4 vCPUs (Intel Xeon).", "r²SCAN single point with band energies, 3 runs (19 atoms, 144 k-points, spin-polarised): from 2.9 min (bands at 297 k-points) to 12 min (bands at 320 k-points) on 16 vCPUs (Intel Xeon), summing to 20 min.", "BoltzTraP2, band interpolation and Boltzmann transport (19 atoms, 12 bands, 358 irreducible k-points): 9 s on 4 vCPUs (AMD EPYC).", "Together these used 6.0 vCPU-hours."]}}